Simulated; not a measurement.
{"step": "Rh(CH3)Cl2* + H* → RhCl2* + CH4*", "face": "Rh(111)", "about": "Part of a network of reactions for the thermal atomic layer deposition of Rh on itself. The slab was cut from the crystal at rev-vdW-DF2's lattice (a = 3.811 Å), and is 6.6 Å thick, with its lowest 50% of atoms held. In rev-vdW-DF2's tests of this slab with Cl, CO and an adatom, a finer k-mesh than the energies' moved an energy of adsorption by up to 0.01 eV (0.6%), a wider cell (where the site was the same) by 0.04 eV (2.1%), and more held layers by 0.06 eV (3.0%), where the percentages are of those energies' mean size. The clean slab has no moment in rev-vdW-DF2, but r²SCAN+rVV10 has a magnetic state that is 3 meV an atom lower, which isn't used.", "method": "Plane-wave PAW DFT in our DFT code. rev-vdW-DF2 made the structures and vibrations, from starts that learned potentials proposed, and r²SCAN+rVV10, optB88-vdW and RPBE are single points on those structures. optB88-vdW is close kin to rev-vdW-DF2, so their agreement shows little, and RPBE has no dispersion, so it binds large fragments too weakly. A star marks what is adsorbed. Each fragment is alone in its cell on a clean face, where a film that grows is crowded and rough. Energies are electronic, with no zero-point energy unless they say so. The slab is Rh64, with its lowest 32 atoms held, in a cell of 1.01 nm² by 25 Å, with a dipole correction. Its k-mesh is 2×2 shifted for structures and 3×3 shifted for energies, which are extrapolated from a Gaussian smearing of 0.2 eV. Each energy had a search for lower electronic states. rev-vdW-DF2's also tested for a magnet, and the other methods have spin only where it found one. Wavenumbers are with the slab held still, so by the reduced mass the stretch of a bond to one of its atoms is too low, by up to about half where that atom is much the lighter. Reactants and products are each at their lowest found, and apart, from runs that aren't among those timed here. Atoms count as bonded within 1.22 times the sum of their covalent radii plus 0.1 Å, and hollows of different stacking aren't told apart.", "search": "The learned potential PET-MAD began 18 scans and 40 guesses with the bonds half made, and refined the lowest, which it also tried at 24 other places. Another learned potential climbed from 32 copies of the lowest tops. DFT tried 3 of the lowest paths, and a lower one may exist. Moves between sites and conformers are taken to be faster than the step. One calculator jumped between all these structures, which is the likely cause of any warning on its trajectory's energy.", "known_errors": ["Against 15 barriers of small molecules on Ru, Rh, Ir and NiAl, derived from measurements (three are those of functionals that match molecular beams, one of them RPBE), the mean absolute error was 0.41 eV (46% of the mean size) in rev-vdW-DF2, 0.50 (55%) in r²SCAN+rVV10, 0.35 (39%) in optB88-vdW and 0.16 (18%) in RPBE. On average rev-vdW-DF2 put the 7 from the gas 0.56 eV (77%) too low, the 5 splittings on the surface 0.29 eV (31%) too low and the 3 recombinations 0.28 eV (22%) too high. In rev-vdW-DF2, 29 differences between them of over 0.2 eV (0.87 on average) were 58% off, and 86% had the right sign. So rev-vdW-DF2 missed our pass mark (0.2 eV and 25%, with differences under 50% off and 85% right in sign). RPBE met it. Trends between faces are barely tested. No measured case had a halogen, a precursor or a large ligand, or was on Mo or a silicide.", "In all 26 whole reactions that were checked against tabulated enthalpies (of metal halides, carbonyls and RuO₄), all four methods put the way from the gaseous precursor to the film too far uphill, by a mean 1.6 to 1.9 eV a molecule (47% to 57% of the mean size). Their spread doesn't show this error, and how it's shared among the steps is unknown.", "A random 162 steps were searched again on PET-MAD alone, about three times as hard and from another seed. In rev-vdW-DF2 its top was over 0.1 eV lower (about 14% of a typical barrier) in 24, and that much higher in 11. Only 10 of the lower ones were converged saddles that lead to the products, and those were at most 0.5 eV lower.", "As a test of the program alone, VASP made r²SCAN+rVV10 single points on the same structures for 1099 steps of smaller fragments without spin. Its barriers differed from our DFT code's by a mean 0.004 eV (0.6% of their mean size), and by at most 0.03."], "outcome": "The top is a saddle that was converged on DFT's forces, with a negative curvature along its mode. DFT relaxations from its two sides gave the structures before and after it. Those could stop at 0.05 eV/Å, so either may be a shelf and no true minimum.", "top_above_the_reactants_eV": {"rev-vdW-DF2": 0.59, "r²SCAN+rVV10": 0.7, "optB88-vdW": 0.52, "RPBE": 0.36, "range": "0.34 eV, 63% of their mean size (0.18 eV without RPBE)"}, "reaction_energy_eV": {"rev-vdW-DF2": -0.15, "r²SCAN+rVV10": -0.01, "optB88-vdW": -0.26, "RPBE": -0.45, "range": "0.44 eV, 202% of their mean size (0.25 eV without RPBE)", "signs": "too near zero to tell"}, "rates": {"about": "By transition-state theory, at kT/h over the highest in free energy of the top and the two sides, with no tunnelling, diffusion or count of equivalent paths. Where two fragments meet, a constant is per site, and is to be multiplied by both coverages. The adsorbate's atoms vibrate harmonically on a rigid slab, with imaginary modes and those under 50 cm⁻¹ raised to that, which understates the entropy of what is loosely bound.", "°C": [200, 300, 400], "forward": {"rev-vdW-DF2_zero_point_change_to_the_top_eV": 0.03, "rev-vdW-DF2_prefactor_over_the_top_at_300_°C_per_s": "4.7e+12", "log10_rate_constant_per_s": {"rev-vdW-DF2": [6.0, 7.2, 8.0], "r²SCAN+rVV10": [4.8, 6.2, 7.2], "optB88-vdW": [6.8, 7.8, 8.6], "RPBE": [8.5, 9.2, 9.8], "range": [3.7, 3.0, 2.6], "range_without_RPBE": [2.0, 1.6, 1.4]}}, "backward": {"rev-vdW-DF2_zero_point_change_to_the_top_eV": -0.06, "rev-vdW-DF2_prefactor_over_the_top_at_300_°C_per_s": "2.4e+10", "log10_rate_constant_per_s": {"rev-vdW-DF2": [3.2, 4.4, 5.3], "r²SCAN+rVV10": [3.5, 4.6, 5.5], "optB88-vdW": [2.8, 4.1, 5.0], "RPBE": [2.5, 3.8, 4.7], "range": [1.0, 0.8, 0.8], "range_without_RPBE": [0.7, 0.5, 0.5]}}}, "in_rev-vdW-DF2": {"apart": {"Rh(CH3)Cl2*": "Rh to 3 Rh; Cl to 2 Rh (×2)", "H*": "H to 3 Rh", "RhCl2*": "Rh to 3 Rh; Cl to 2 Rh; Cl to 1 Rh", "CH4*": "no bond to the slab"}, "along_the_path": {"before": {"eV_against_the_top_on_the_structures_mesh": -0.55, "parting_Rh1–C2_Å": 2.05, "forming_C2–H8_Å": 3.79, "bonded": "Rh to 2 Rh; Cl to 1 Rh (×2); H to 1 Rh"}, "top": {"eV_against_the_top_on_the_structures_mesh": 0.0, "parting_Rh1–C2_Å": 2.12, "forming_C2–H8_Å": 1.67, "bonded": "Rh to 2 Rh; Cl to 1 Rh (×2)"}, "after": {"eV_against_the_top_on_the_structures_mesh": -0.76, "parting_Rh1–C2_Å": 3.18, "forming_C2–H8_Å": 1.1, "bonded": "Rh to 3 Rh; Cl to 1 Rh (×2)"}}, "at_the_top": {"bonds_to_the_slab_Å": {"Rh1–Rh(s)": [2.63, 2.75], "Cl6–Rh(s)": [2.34], "Cl7–Rh(s)": [2.34]}, "own_bonds_Å": {"Rh1–C2": 2.12, "C2–H3": 1.1, "C2–H4": 1.11, "C2–H5": 1.1, "Rh1–Cl6": 2.33, "Rh1–Cl7": 2.32, "Rh1–H8": 1.55}, "bader_charge_e": -0.32, "bader_charges_e": {"Rh1": 0.41, "C2": -0.13, "H3": 0.03, "H4": 0.03, "H5": 0.03, "Cl6": -0.38, "Cl7": -0.38, "H8": 0.07}, "work_function_eV": {"clean": 5.43, "with_it": 4.96}, "d_band_centre_of_the_bonded_atoms_when_clean_eV": -1.77, "largest_move_of_a_slab_atom_Å": 0.06, "wavenumbers_cm-1": "702i 25 42 47 77 132 143 146 182 242 245 267 288 473 494 776 865 1184 1384 1412 2097 2907 3021 3069", "structure_Å": "Rh1 0.00 0.00 2.35; C2 0.41 -0.71 4.30; H3 -0.11 -1.62 4.60; H4 -0.08 0.17 4.76; H5 1.47 -0.73 4.59; Cl6 -2.06 -1.07 2.40; Cl7 1.98 1.21 2.39; H8 0.74 -1.30 2.78; Rh(s) -0.71 1.31 0.04; Rh(s) 0.66 -1.06 0.04; Rh(s) -2.08 -1.04 0.06; Rh(s) 2.02 1.32 0.05"}}, "run_times": ["a search for a fragment's poses with the learned potential PET-MAD (71 atoms): 404 s on 16 vCPUs (AMD EPYC).", "a search for a step's saddles with the learned potential PET-MAD (72 atoms): 1,953 s on 16 vCPUs (AMD EPYC).", "rev-vdW-DF2 search for a saddle and its ends in our DFT code, with the learned potential PET-MAD choosing the steps, 2 runs (72 atoms): 479 to 1,038 s each on 16 vCPUs (AMD EPYC).", "rev-vdW-DF2 relaxation of a slab in our DFT code (64 atoms): 27 s on 16 vCPUs (AMD EPYC).", "rev-vdW-DF2 single point on a slab in our DFT code, with a search for lower electronic states, 3 runs (64 to 72 atoms): 18 to 326 s each on 16 vCPUs (AMD EPYC).", "r²SCAN+rVV10 single point on a slab in our DFT code, with a search for lower electronic states, 2 runs (64 to 72 atoms): 101 to 140 s each on 16 vCPUs (AMD EPYC).", "optB88-vdW single point on a slab in our DFT code, with a search for lower electronic states, 2 runs (64 to 72 atoms): 40 to 59 s each on 16 vCPUs (AMD EPYC).", "RPBE single point on a slab in our DFT code, with a search for lower electronic states, 2 runs (64 to 72 atoms): 29 to 230 s each on 16 vCPUs (AMD EPYC, Intel Xeon).", "searches for saddles and their ends with a learned potential, and not DFT (72 atoms): 14 s on one shared H100.", "rev-vdW-DF2 force constants of an adsorbate by finite differences in our DFT code, 2 runs (72 atoms): 563 to 776 s each on 16 vCPUs (Intel Xeon)."]}